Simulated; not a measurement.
{"reaction": "InF3 + H2O → InF2(OH) + HF", "what": "Exchange of F in indium trifluoride with H2O, in the gas", "ligands": {"OH": "hydroxo"}, "about": "Each species is calculated as one uncharged molecule in vacuum, in its lowest form found, whatever its form in a real solid, liquid or vapour. Molecules are chosen to fill series, and some have never been made.", "series": ["Exchange of F in MF3 with H2O, in the gas", "Exchange of X in InX3 with H2O, in the gas", "Exchange of F in InF3 with a co-reactant, in the gas"], "method": {"program": "The DFT code, in Gaussian basis sets, with all electrons and scalar relativity (X2C).", "structures": "Shapes, conformers and spins were searched with the learned potential OrbMol-v2. The lowest few of each spin were then relaxed in PBE0-D3(BJ), which also gave the harmonic vibrations. That used x2c-TZVPPall on C and H, and the energies' basis on other atoms.", "energies": "Single points on those structures, each with a search for lower electronic states, in x2c-TZVPPall (quadruple zeta from K on) with added diffuse functions, and with no counterpoise correction. Open shells are unrestricted, and so is a singlet where that lowers it. Each species has the spin that is lowest in ωB97M-V, which is the main method. ωB97M(2) is a double hybrid.", "CCSD(T)": "On restricted Hartree–Fock orbitals, in x2c-TZVPPall, plus MP2's change on going to x2c-QZVPPall with added diffuse functions. Hf to Hg instead have cc-pwCVTZ-PP and cc-pwCVQZ-PP, with core potentials. The valence is correlated, with any shells just under it, and the rest is frozen. It isn't extrapolated to a complete basis.", "thermal_terms": "An ideal gas at 1 bar, of rigid rotors with PBE0-D3(BJ)'s unscaled harmonic vibrations. The entropy of modes under about 100 cm⁻¹ is damped by Grimme's formula. Only one conformer counts, so entropies and free energies of floppy molecules are rough. All the methods share these terms, and the spin–orbit shift.", "charges_and_bond_orders": "Intrinsic charges and spin populations come from the DFT code's own form of intrinsic atomic orbitals, and bond orders are Wiberg–Mayer indices in similar orbitals.", "spin_orbit_coupling": "Its shift is that of self-consistent two-component PBE0, in a triple-zeta basis with spin–orbit core potentials on heavy atoms. A light degenerate radical has its first-order lowering instead, and a free F, Cl or Br atom has its hydride's shift plus that lowering (an atom's from the DFT code's built-in PBE atom)."}, "check_against_measurements": "This reaction counts as unchecked, as the check had too few cases like it. On 30 measured exchange enthalpies (nearly all the mean, per ligand, of replacing all of a centre's halides, methyls or hydrides with HF or water), ωB97M-V is off by a mean of 5 kJ/mol (11%), and passes the marks that were set beforehand.", "check_of_the_search": "Of 139 random reactions that were searched again, with 2.5 times the effort and other random starts, 0 of 263 species and 2 of 32 saddles came out over 4 kJ/mol lower. The largest fall in a barrier was 41 kJ/mol (13%). The reaction enthalpies moved by a mean of 0.1 kJ/mol (0.04%). That leaves out 1 whose repeat hadn't ended.", "products_less_reactants": {"enthalpy_at_298_K_kJ_per_mol": {"ωB97M-V": 20.6, "PBE0-D3(BJ)": 18.5, "r²SCAN-D4": 21.7, "ωB97M(2)": 18.4, "CCSD(T)": 14.4}, "agreement": "The 5 values agree on its sign. They span 7 kJ/mol, or 36% of ωB97M-V's.", "its_parts_kJ_per_mol": {"ωB97M-V electronic energy": 22.4, "spin–orbit shift": -0.1, "PBE0-D3(BJ) zero-point energy": -1.8, "heating to 298 K": 0.1}, "PBE0-D3(BJ)_entropy_at_298_K_J_per_mol_K": 7, "ωB97M-V_Gibbs_energy_at_1_bar_kJ_per_mol": {"298 K": 19, "500 K": 17, "700 K": 15}, "D3(BJ)_dispersion's_part_of_PBE0's_value_kJ_per_mol": -1.0}, "barrier": {"path": "One step, in the reactant's spin, in which one molecule of the co-reactant binds to the centre, and passes a hydrogen to the leaving ligand's donor atom. No other mechanism was searched, and one may be faster. Any complex of the two reactants isn't calculated here. Where a Lewis acid meets a base such as NH3 or H2O, the barrier from their complex can be higher by 100 kJ/mol or more.", "no_result": "The search ended on a saddle point, at -19 kJ/mol from the separate reactants in ωB97M-V's enthalpy, but there the moving hydrogen is 3.4 Å from the O that it leaves or joins, with almost no bond to it. So that is the top of a whole molecule's turning or parting, and isn't taken as this step's barrier. The transfer itself may have no saddle, or one that was missed."}, "species": [{"species": "InF3", "name": "indium trifluoride", "formula": "F3In", "spin": "singlet", "starts_relaxed": {"by the learned potential": 16, "by DFT, until clearly higher": 3}, "in_PBE0-D3(BJ)": {"bonds_to_the_centre": [{"ligand": "F", "count": 3, "distances_Å": {"In–F": 1.919}, "bond_order": 0.68, "relaxed_force_constant_N_per_m": 374, "ligand's_intrinsic_charge_e": -0.58}], "angles_degrees": {"F–In–F": [120]}, "centre's_charge_e": {"intrinsic": 1.74, "Bader": 2.08}, "dipole_moment_D": 0.02, "highest_filled_level_eV": -11.18, "orbital_gap_eV": 7.74, "zero_point_energy_kJ_per_mol": 13.5, "entropy_at_298_K_J_per_mol_K": 309, "strongest_harmonic_infrared_bands_[cm⁻¹,km/mol]": [[123, 62], [143, 54], [636, 203]], "atoms_Å": "In 0.000 0.000 0.000; F 0.510 -1.172 -1.431; F -0.026 1.899 -0.272; F -0.483 -0.725 1.710"}}, {"species": "H2O", "name": "water", "formula": "H2O", "smiles": "O", "spin": "singlet"}, {"species": "InF2(OH)", "name": "difluoro(hydroxo)indium", "formula": "HF2InO", "spin": "singlet", "starts_relaxed": {"by the learned potential": 24, "by DFT, until clearly higher": 3}, "in_PBE0-D3(BJ)": {"bonds_to_the_centre": [{"ligand": "F", "count": 1, "distances_Å": {"In–F": 1.923}, "bond_order": 0.67, "relaxed_force_constant_N_per_m": 366, "ligand's_intrinsic_charge_e": -0.59}, {"ligand": "F", "count": 1, "distances_Å": {"In–F": 1.935}, "bond_order": 0.64, "relaxed_force_constant_N_per_m": 347, "ligand's_intrinsic_charge_e": -0.6}, {"ligand": "OH", "count": 1, "distances_Å": {"In–O": 1.956}, "bond_order": 0.86, "relaxed_force_constant_N_per_m": 333, "ligand's_intrinsic_charge_e": -0.44}], "angles_degrees": {"F–In–F": [115], "F–In–O": [122, 123]}, "centre's_charge_e": {"intrinsic": 1.62, "Bader": 1.99}, "dipole_moment_D": 2.15, "highest_filled_level_eV": -9.7, "orbital_gap_eV": 6.8, "zero_point_energy_kJ_per_mol": 43.6, "entropy_at_298_K_J_per_mol_K": 330, "strongest_harmonic_infrared_bands_[cm⁻¹,km/mol]": [[295, 82], [616, 95], [643, 100], [867, 63], [3888, 82]], "atoms_Å": "In 0.000 0.000 0.000; F 0.700 -1.721 -0.497; F 0.937 1.524 -0.737; O -1.553 0.211 1.170; H -1.768 1.135 1.316"}}, {"species": "HF", "name": "hydrogen fluoride", "formula": "HF", "smiles": "F", "spin": "singlet"}], "run_times": ["search over shapes, conformers and spins, with the learned potential OrbMol-v2, 4 runs (2 to 5 atoms): 10 to 24 s each on 4 vCPUs (AMD EPYC).", "PBE0-D3(BJ) relaxations and vibrations, in the DFT code, 4 runs (2 to 5 atoms): 4 to 121 s each on 4 vCPUs (AMD EPYC).", "single points in four functionals, with PBE0's charges and bond orders, in the DFT code, 5 runs (2 to 7 atoms): 9 to 57 s each on 4 vCPUs (AMD EPYC).", "PBE0 single points without and with spin–orbit coupling, in the DFT code, 5 runs (2 to 7 atoms): 3 to 8 s each on 4 vCPUs (AMD EPYC).", "CCSD(T) in a triple-zeta basis, and MP2 in a quadruple-zeta one, in the DFT code, 3 runs (4 to 7 atoms): 13 to 43 s each on 8 vCPUs (AMD EPYC).", "CCSD(T) in a triple-zeta basis, and MP2 in a quadruple-zeta one, in the DFT code, 2 runs (2 to 3 atoms): 3 s each on 4 vCPUs (AMD EPYC).", "search for the saddle point, with the learned potential OrbMol-v2 (7 atoms): 79 s on 4 vCPUs (AMD EPYC).", "PBE0-D3(BJ) saddle search and vibrations, in the DFT code (7 atoms): 413 s on 4 vCPUs (AMD EPYC)."]}